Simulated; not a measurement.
{"property": "core-level binding energies and their shifts (XPS)", "surface": "β-Si₃N₄(0001) with 6.0 OH and 6.0 NH per nm²", "species": "O (oxygen atom), adsorbed whole. It is bonded to 1 N and 1 Si of the surface. It accepts 1 hydrogen bond. Within the slab 1 Si–N bond opened.", "structure_from": "r²SCAN+rVV10 in our DFT code relaxed it, after a search with a learned potential. It's the lowest structure found in which the adsorbate stays whole, and its reactions, which may lead lower, weren't searched for. In that functional it lies at -2.40 eV from the clean slab and the free adsorbate.", "series": ["Core levels after adsorption of single atoms on β-Si₃N₄(0001) with 6.0 OH and 6.0 NH per nm², changing the element", "Core levels after adsorption of OHx on β-Si₃N₄(0001) with 6.0 OH and 6.0 NH per nm², changing the number of H", "Core levels after adsorption of O on β-Si₃N₄(0001), changing how the surface is ended"], "slab": "The slab was cut from the bulk crystal, with five atomic planes. Its lowest layers are held at the bulk's places, and their cut bonds are capped with H. Its top was annealed with the learned potential PET-MAD-S 1.6, and r²SCAN+rVV10 then chose among several forms. Here its cell has 45 Si, 60 N, 36 H and 10 O in all, on 1.50 nm², which makes 0.67 of the added species per nm². The crystal's own narrow channels run straight through the slab, to its held back. Its lowest empty level lies at its back. The clean face is metastable, as a rearranged form of a slab of 150 atoms lies about 5.2 eV lower in r²SCAN+rVV10.", "definition": "A binding energy is the energy that takes one electron out of that atom's core shell, with the other electrons relaxed and the nuclei held, as in the main line of an X-ray photoelectron spectrum (XPS). It counts from the clean face's vacuum level, with the substrate's own lines held where they are on the clean face, as spectra are aligned in practice. A measured spectrum counts from the sample's Fermi level, and so lies several eV lower, so it's the distances between the lines here, the substrate's included, that compare with one. A shift is this line less the other, so that a positive one is a higher binding energy. Its initial-state part is the change in the depth of the shell's Kohn–Sham level without a hole, and its final-state part is the rest, which is negative where the hole is better screened. Satellites, multiplets and vibrations are left out.", "method": "Plane-wave PAW DFT in VASP 6.6.1, in r²SCAN, HSE06 and PBEsol, all on that one structure, with a cutoff of 450 eV, real-space projectors, Gaussian smearing of 0.05 eV, the Γ point, and the Coulomb kernel cut off across the vacuum. The PAW files are Si_GW, N_GW, H and O. Each energy is the difference of two self-consistent total energies, with and without the hole (ΔSCF). The hole is spherical and has no spin, and the rest of the core is frozen. The runs have no spin. The electron leaves the slab. Our own classical correction turns the thin slab, with a hole in every cell, into a thick solid with one hole. It treats the hole as a charge in a layered dielectric (after Komsa and Pasquarello, Phys. Rev. Lett. 110, 095505, 2013), whose permittivity is the slab's own answer to a field in r²SCAN. With a hole the bands' fillings are held, with few or no empty bands, so VASP's warnings of too few bands and of their order are expected. The energy is minimised until a step gains under 3 meV, or for at most 16 steps (twice, if those still gain over 30), in PBEsol from the ground state's orbitals, and then in each other functional from the last one's. That aims at the state which grows out of the ground state, though where the hole pulls an empty level down, electrons can drift into it. Charges are Bader's, from critic2, and count the hole's own. They're only a rough guide to a shift, since a hole makes its atom's basin swell, and the border between two atoms of one element moves easily. So a species' gain of Bader electrons overstates what the hole draws from the slab, most of all where its atom is bonded to the surface. A bond here is a distance within about 0.4 Å of the sum of two covalent radii.", "scale": "The calculation gives only differences, so each functional is made to match one measured line of each element, which no shift depends on: O 1s at 539.9 eV in H2O gas (as given by Ozaki et al., 2016); Si 2p3/2 at 107.1 eV in SiH4 gas (our estimate from the 107.3 eV that Ozaki et al., 2016 give for Si 2p, which we take for the doublet's centre); N 1s at 405.52 eV in NH3 gas (as given by Jana and Herbert, 2023).", "known_errors": "Our lab check was on OH, water and small molecules on oxides, half of them on TiO₂. r²SCAN missed 14 measured shifts between two lines of one element in one sample by 0.30 eV on average, or 11% of their mean size (HSE06 by 0.31 eV and PBEsol by 0.29 eV), and by 1.1 at most, and had the right sign in 14 of the 14 of 0.2 eV or more. It missed 4 distances between lines of unlike elements by 0.34 eV on average, or 0.16% (HSE06 by 0.26 eV and PBEsol by 0.53 eV), and by 0.5 at most. That met our own marks. It had no case like this one, with such a species on this sort of substrate, so these values' errors may be larger. On the molecules by which we chose the PAW files, r²SCAN's shifts differed on average from those of all-electron PySCF, whose whole core relaxes, by 0.03 eV for O (2%; 8 molecules; 0.05 eV in the final-state part alone), 0.18 eV for Si (7%; 6 molecules; 0.11 eV in the final-state part alone) and 0.04 eV for N (1%; 8 molecules; 0.02 eV in the final-state part alone). In tests on a few insulators and semiconductors, a line moved by 0.03 eV on average and 0.16 at most with the holes twice as far apart, at the same coverage (21 holes, in PBEsol); by 0.03 eV on average and 0.10 at most with a thicker slab (9 holes, in PBEsol); by 0.01 eV on average and 0.08 at most with a finer k-mesh (15 holes, in PBEsol); by 0.03 eV on average and 0.13 at most with a cutoff of 600 eV and exact projectors (9 holes, in r²SCAN). Between our thin slabs of one compound, the distance of the substrate's own lines from each other varies by up to about 0.4 eV (0.7 in SrTiO₃). No shift of a surface species from a free molecule was checked against measurements, and such a one also has the error of the face's vacuum level. The lines are for this coverage, and include the field of the species in the other cells. In three PBEsol tests outside metals, a quarter of the coverage moved a line by 0.14 to 0.37 eV, or 14 to 27% of the species' change to the vacuum level. A line also depends on its structure: bonds 0.02 Å shorter moved one molecule's Hf 4f by 0.22 eV.", "substrate": {"about": "Its own lines are of a hole on one atom near the clean slab's middle, which is only 4 Å under its outermost atoms, moved by their initial-state shifts to the mean of that element's atoms there.", "binding_energy_eV": {"Si 2p3/2": {"r²SCAN": 107.09, "HSE06": 107.14, "PBEsol": 106.93}, "N 1s": {"r²SCAN": 402.82, "HSE06": 402.9, "PBEsol": 402.92}}, "standard_deviation_of_those_atoms'_levels_in_r²SCAN_eV": {"Si": 0.03, "N": 0.1}, "electronic_permittivity_in_the_slab's_middle_in_r²SCAN": 4.0, "change_of_the_vacuum_level_from_the_clean_face's_in_r²SCAN_eV": -0.25}, "lines": [{"line": "O 1s", "atom": "O1", "which_is": "O, bonded to N and Si of the surface", "atoms_like_it_with_itself": 1, "bond_lengths_ang": {"surface N": [1.44], "surface Si": [1.66]}, "hydrogen_bonds": ["accepted from O, 1.85 Å from the H"], "height_over_the_clean_face's_outermost_heavy_atom_ang": -0.6, "doubt": "Its energy was slow to settle, probably as electrons drifted into a level that the hole pulls down. So every functional's value may include some or all of that transfer, and a measured line may be split, or lie higher. ", "binding_energy_eV": {"r²SCAN": 538.55, "HSE06": 538.61, "PBEsol": 538.57}, "shifts": [{"from": "free H2O's O bonded to 2 H", "eV": {"r²SCAN": -1.34, "HSE06": -1.29, "PBEsol": -1.33}, "initial-state_part_in_r²SCAN_eV": 2.02, "final-state_part_in_r²SCAN_eV": -3.36}], "in_r²SCAN": {"bader_charge_without_and_with_the_hole_e": [-1.0, -0.59], "species'_gain_of_bader_electrons_with_the_hole": 0.58, "correction_for_the_hole's_images_already_included_eV": 1.92}}, {"line": "Si 2p3/2", "atom": "Si2", "which_is": "surface Si bonded to O and 2 N, and to O of the species", "atoms_like_it_with_itself": 1, "bond_lengths_ang": {"O": [1.66], "N": [1.72, 1.74], "species O": [1.66]}, "height_over_the_clean_face's_outermost_heavy_atom_ang": -1.1, "binding_energy_eV": {"r²SCAN": 107.95, "HSE06": 108.0, "PBEsol": 107.75}, "shifts": [{"from": "the substrate's own line", "eV": {"r²SCAN": 0.86, "HSE06": 0.86, "PBEsol": 0.82}, "initial-state_part_in_r²SCAN_eV": 0.47, "final-state_part_in_r²SCAN_eV": 0.39}], "in_r²SCAN": {"bader_charge_without_and_with_the_hole_e": [3.14, 3.2], "correction_for_the_hole's_images_already_included_eV": 1.9}}, {"line": "N 1s", "atom": "N3", "which_is": "surface N bonded to H and Si, and to O of the species", "atoms_like_it_with_itself": 1, "bond_lengths_ang": {"H": [1.01], "Si": [1.72], "species O": [1.44]}, "hydrogen_bonds": ["donated to O, 2.13 Å from the H"], "height_over_the_clean_face's_outermost_heavy_atom_ang": -1.3, "binding_energy_eV": {"r²SCAN": 405.37, "HSE06": 405.47, "PBEsol": 405.39}, "shifts": [{"from": "the substrate's own line", "eV": {"r²SCAN": 2.54, "HSE06": 2.56, "PBEsol": 2.47}, "initial-state_part_in_r²SCAN_eV": 1.99, "final-state_part_in_r²SCAN_eV": 0.55}], "in_r²SCAN": {"bader_charge_without_and_with_the_hole_e": [-1.09, -0.95], "correction_for_the_hole's_images_already_included_eV": 1.89}}], "agreement_of_the_functionals": {"shifts_whose_sign_they_agree_on": 3, "shifts_whose_sign_they_disagree_on": 0, "their_mean_span": "0.06 eV, or 4% of the shifts' mean size"}, "clean_face's_top_atoms'_binding_energies_in_r²SCAN_eV": ["O bonded to H and Si, 0.0 Å deep: 537.84", "Si bonded to O and 3 N, 1.3 Å deep: 107.32", "N bonded to H and 2 Si, 1.4 Å deep: 403.61", "Si bonded to 4 N, 2.8 Å deep: 107.23", "N bonded to 3 Si, 1.2 Å deep: 402.98", "N bonded to 3 Si, 2.8 Å deep: 403.04"], "structure": {"about": "In Å, with z along the outward normal. The atoms with lines are numbered, and the rest of the species and the slab's nearest atoms follow.", "cell_ang": [[13.158, 0.0, 0.0], [-6.579, 11.395, 0.0], [0.0, 0.0, 20.0]], "atoms": ["O1 0.00 0.00 0.00", "Si2 1.50 0.40 -0.59", "N3 -0.69 1.00 -0.77", "H -1.06 1.68 -0.12", "O 2.43 -0.38 0.53", "Si -1.54 0.74 -2.24", "N 1.90 2.07 -0.59", "N 1.67 -0.29 -2.18", "H -1.62 -0.52 0.72", "H 1.93 -0.79 1.23", "N -2.53 2.15 -2.16", "H 4.04 0.21 -0.08", "O -2.57 -0.63 0.59", "N -2.47 -0.70 -2.21", "Si 0.84 3.43 -0.75", "O -0.12 3.47 0.57", "Si 3.60 2.36 -0.76", "N 4.35 0.83 -0.83", "N -0.53 0.71 -3.66", "Si 2.37 -1.88 -2.20", "N -0.09 3.54 -2.22", "Si 1.20 0.53 -3.64", "N 1.86 -2.77 -0.84", "Si -1.81 3.73 -2.22", "H 2.50 -2.67 -0.06", "H -3.93 0.97 -0.15", "Si -2.99 -1.47 -0.74"]}, "run_times": ["the ground state of a slab in VASP, in PBEsol and then r²SCAN and then HSE06, with its answer to a field (151 atoms): 1,535 s on 16 vCPUs (AMD EPYC).", "a core hole of a slab in VASP, in PBEsol and then r²SCAN and then HSE06, 3 runs (151 atoms): 838 to 851 s each on 16 vCPUs (AMD EPYC, Intel Xeon)."]}